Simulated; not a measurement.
{"material": "Mo(110) on Ta-ended Ta₂N(10−11) (ε-Fe₂N structure)", "family": "metal films on conducting carbides and nitrides", "design": {"metal": "Mo(110)", "substrate": "Ta2N(10-11):Ta"}, "interface": "Mo(110) on Ta-ended Ta₂N(10−11) (ε-Fe₂N structure)", "metal_structure": "bcc", "model": "A clean film on a clean face, at 0 K. It is strained to a common cell with at least six of its atoms to a layer, and never to a smaller one or a multiple of that, even where the two lattices match, so it usually meets the face at many different sites. The work of adhesion is the work to part them, or twice the metal's surface energy if that is less. The contact angle follows from it by the Young–Dupré equation.", "method": "r²SCAN+rVV10 with PAW at 450 eV, in the DFT code. The learned potential PET-MAD searched for the face's reconstruction and the film's placing, and DFT relaxed the lowest that it found, with the ceramic's lower half held and the film's outer layers rigid. There is no dipole correction. Each material's crystal and surface energy, and an insulator's band edges, were calculated once beforehand, and aren't among this design's timed runs.", "check_against_measurements": {"summary": "The work of adhesion was compared with published wetting, mostly read at second hand (Samsonov 1980, Xiao 1996, Nicholas 1998, Frage 2002, and others). Nearly all is of liquid drops, whose works were divided by 0.78, the median ratio of the liquids' measured tensions to the calculated surface energies. Only six pairs on these crystals were scored, too few for a verdict. Changes between Ag, Cu, Co and Ni on TiN were 0.89 J/m² off, against 1.68 for predicting none. The one change of substrate was 2.7 J/m² off, against a single doubtful angle for Co on ZrN, so the least change is supported only for a change of metal. On TiN and TiC, Ag, Cu, Co and Sn came out 0.5 to 1.2 J/m² too high. Pairs that reacted in the laboratory or were disputed were left out, though some are allowed here, such as Co on TiC. The angle was not scored, and the height is unchecked. Those six are all on the rock salt structure. Two that were found later, Cu on Mo₂C and Ag on Ti₂SnC, were missed by 0.1 and 0.2 J/m². The second was calculated to wet fully, so its value is just twice silver's surface energy. The other structures are unchecked, as are films of Sb, Bi and compounds.", "properties": {"work of adhesion": {"bar": "missed, with an error in a change of 1.30 J/m² where at most 0.45 was allowed, on 4 independent changes where 8 were needed", "least_change_taken_as_resolved": "1.5 J/m²"}}}, "warnings": ["This face's ending names its highest atoms, or an ionic crystal's highest cation, which needn't make up its whole outer plane."], "work_of_adhesion_J_per_m2": 4.85, "work_to_part_J_per_m2": 4.85, "work_to_part_before_sides_relax_J_per_m2": 5.5, "work_to_part_by_PET_MAD_J_per_m2": 4.3, "given_back_as_sides_relax_J_per_m2": {"film": 0.38, "ceramic": 0.28}, "contact_angle_degrees": 64, "metal_surface_energy_J_per_m2": 3.37, "ceramic_surface_energy_mean_of_both_faces_J_per_m2": 3.28, "first_layer_above_highest_ceramic_atom_angstrom": 1.86, "first_layer_to_nearest_ceramic_atom": {"Mo–Ta": {"least_angstrom": 2.4, "mean_angstrom": 2.76, "film_atoms": 10, "film_atoms_near_the_least": 4, "near_means_within_angstrom": 0.35}, "Mo–N": {"least_angstrom": 2.99, "mean_angstrom": 3.78, "film_atoms": 10, "film_atoms_near_the_least": 1, "near_means_within_angstrom": 0.35}}, "in_the_top_angstrom_of_a_cell_of_the_bare_face": "3 Ta", "area_angstrom2": 70.9, "film_principal_strains": [0.0604, -0.0429], "angle_as_laid_between_film_shortest_in_plane_bond_and_face_shortest_repeat_degrees": 0.0, "k_mesh": [5, 2, 1], "crystals": ["Ta₂N is indexed in P-31m, with a = 5.279 Å, c = 4.921 Å, as DFT relaxed it. It started from the Materials Project's entry mp-1079438, which PET-MAD relaxed first."], "structure_relaxed_by_PET_MAD": {"cell_angstrom": [[1.931, -4.913, 0.0], [12.503, 4.913, 0.0], [0.0, 0.0, 28.603]], "elements": ["Ta", "Ta", "Ta", "Ta", "Ta", "Ta", "N", "N", "Ta", "Ta", "N", "N", "Ta", "Ta", "N", "N", "Ta", "Ta", "Ta", "Ta", "Ta", "Ta", "Ta", "Ta", "N", "N", "Ta", "Ta", "N", "N", "Ta", "Ta", "N", "N", "Ta", "Ta", "Ta", "Ta", "Ta", "Ta", "Ta", "Ta", "N", "N", "Ta", "Ta", "N", "N", "Ta", "Ta", "N", "N", "Ta", "Ta", "Mo", "Mo", "Mo", "Mo", "Mo", "Mo", "Mo", "Mo", "Mo", "Mo", "Mo", "Mo", "Mo", "Mo", "Mo", "Mo", "Mo", "Mo", "Mo", "Mo", "Mo", "Mo", "Mo", "Mo", "Mo", "Mo", "Mo", "Mo", "Mo", "Mo", "Mo", "Mo", "Mo", "Mo", "Mo", "Mo", "Mo", "Mo", "Mo", "Mo"], "positions_angstrom": [[12.038, 3.489, 14.484], [7.497, -1.886, 14.586], [9.392, 2.598, 14.172], [4.535, -1.952, 14.197], [7.27, 0.809, 13.653], [2.085, -3.632, 13.863], [9.382, 0.788, 13.223], [2.199, 1.009, 13.43], [11.566, 0.645, 13.415], [4.272, 0.794, 13.174], [12.976, 2.297, 12.903], [5.821, 2.187, 12.704], [9.173, -1.121, 12.462], [1.913, -0.95, 12.649], [11.283, -1.217, 12.265], [4.074, -1.147, 12.265], [11.463, 3.49, 11.908], [6.247, -1.361, 11.932], [9.192, 1.716, 11.355], [3.844, -3.118, 11.396], [13.498, 1.512, 10.96], [6.266, 1.482, 10.838], [11.123, -0.337, 10.272], [3.889, -0.331, 10.292], [11.331, 4.453, 9.996], [6.046, -0.46, 9.996], [8.183, -0.565, 9.728], [0.966, -0.565, 9.728], [9.654, 0.958, 9.438], [2.437, 0.958, 9.438], [11.115, 2.492, 9.107], [5.829, -2.422, 9.107], [13.24, 2.412, 8.883], [7.955, -2.501, 8.883], [8.162, 2.275, 8.646], [2.876, -2.638, 8.646], [13.099, 0.456, 8.083], [5.882, 0.456, 8.083], [9.98, 0.173, 7.452], [2.764, 0.173, 7.452], [13.033, 3.26, 6.89], [7.748, -1.654, 6.89], [9.882, -1.759, 6.614], [2.665, -1.759, 6.614], [10.087, 3.144, 6.505], [4.801, -1.769, 6.505], [13.572, -0.297, 6.042], [6.356, -0.297, 6.042], [7.845, 1.229, 5.957], [2.559, -3.684, 5.957], [9.898, 1.328, 5.5], [4.612, -3.585, 5.5], [11.942, 1.009, 5.64], [4.726, 1.009, 5.64], [14.614, -1.152, 16.796], [12.551, -3.141, 16.501], [13.529, 1.229, 16.388], [11.558, -0.66, 16.44], [9.409, -2.586, 16.427], [7.317, -4.668, 16.176], [10.384, -5.012, 16.451], [6.128, -2.27, 16.587], [16.629, 0.718, 16.379], [17.508, -1.763, 16.409], [16.147, -1.473, 18.718], [13.984, -3.444, 18.69], [15.183, 1.03, 18.671], [12.996, -0.958, 18.732], [10.906, -2.892, 18.639], [8.79, -4.882, 18.554], [9.94, -0.45, 18.658], [7.83, -2.442, 18.623], [5.708, -4.458, 18.592], [4.731, -1.953, 18.645], [14.562, -1.21, 20.88], [12.448, -3.175, 20.88], [13.597, 1.247, 20.88], [11.482, -0.718, 20.88], [9.368, -2.684, 20.88], [7.254, -4.649, 20.88], [10.333, -5.14, 20.88], [6.288, -2.192, 20.88], [16.676, 0.756, 20.88], [17.642, -1.701, 20.88], [16.102, -1.456, 23.103], [13.988, -3.421, 23.103], [15.137, 1.001, 23.103], [13.022, -0.964, 23.103], [10.908, -2.929, 23.103], [8.794, -4.895, 23.103], [9.942, -0.473, 23.103], [7.828, -2.438, 23.103], [5.714, -4.403, 23.103], [4.748, -1.947, 23.103]]}, "structure_relaxed_by_DFT": {"cell_angstrom": [[1.931, -4.913, 0.0], [12.503, 4.913, 0.0], [0.0, 0.0, 28.603]], "elements": ["Ta", "Ta", "Ta", "Ta", "Ta", "Ta", "N", "N", "Ta", "Ta", "N", "N", "Ta", "Ta", "N", "N", "Ta", "Ta", "Ta", "Ta", "Ta", "Ta", "Ta", "Ta", "N", "N", "Ta", "Ta", "N", "N", "Ta", "Ta", "N", "N", "Ta", "Ta", "Ta", "Ta", "Ta", "Ta", "Ta", "Ta", "N", "N", "Ta", "Ta", "N", "N", "Ta", "Ta", "N", "N", "Ta", "Ta", "Mo", "Mo", "Mo", "Mo", "Mo", "Mo", "Mo", "Mo", "Mo", "Mo", "Mo", "Mo", "Mo", "Mo", "Mo", "Mo", "Mo", "Mo", "Mo", "Mo", "Mo", "Mo", "Mo", "Mo", "Mo", "Mo", "Mo", "Mo", "Mo", "Mo", "Mo", "Mo", "Mo", "Mo", "Mo", "Mo", "Mo", "Mo", "Mo", "Mo"], "positions_angstrom": [[12.066, 3.469, 14.455], [7.436, -1.868, 14.564], [9.421, 2.604, 14.14], [4.532, -1.987, 14.175], [7.296, 0.834, 13.669], [2.086, -3.679, 13.804], [9.398, 0.76, 13.219], [2.21, 0.962, 13.406], [11.587, 0.636, 13.37], [4.293, 0.768, 13.139], [12.974, 2.292, 12.872], [5.8, 2.188, 12.704], [9.175, -1.132, 12.423], [1.92, -0.975, 12.576], [11.284, -1.203, 12.239], [4.074, -1.167, 12.238], [11.47, 3.505, 11.896], [6.242, -1.35, 11.904], [9.197, 1.717, 11.355], [3.89, -3.124, 11.39], [13.485, 1.518, 10.933], [6.27, 1.486, 10.84], [11.119, -0.353, 10.24], [3.891, -0.339, 10.26], [11.331, 4.453, 9.996], [6.046, -0.46, 9.996], [8.183, -0.565, 9.728], [0.966, -0.565, 9.728], [9.654, 0.958, 9.438], [2.437, 0.958, 9.438], [11.115, 2.492, 9.107], [5.829, -2.422, 9.107], [13.24, 2.412, 8.883], [7.955, -2.501, 8.883], [8.162, 2.275, 8.646], [2.876, -2.638, 8.646], [13.099, 0.456, 8.083], [5.882, 0.456, 8.083], [9.98, 0.173, 7.452], [2.764, 0.173, 7.452], [13.033, 3.26, 6.89], [7.748, -1.654, 6.89], [9.882, -1.759, 6.614], [2.665, -1.759, 6.614], [10.087, 3.144, 6.505], [4.801, -1.769, 6.505], [13.572, -0.297, 6.042], [6.356, -0.297, 6.042], [7.845, 1.229, 5.957], [2.559, -3.684, 5.957], [9.898, 1.328, 5.5], [4.612, -3.585, 5.5], [11.942, 1.009, 5.64], [4.726, 1.009, 5.64], [14.628, -1.174, 16.755], [12.552, -3.154, 16.468], [13.539, 1.225, 16.33], [11.569, -0.676, 16.387], [9.406, -2.583, 16.364], [7.303, -4.653, 16.155], [10.416, -4.983, 16.372], [6.079, -2.244, 16.582], [16.631, 0.704, 16.382], [17.502, -1.754, 16.401], [16.138, -1.476, 18.691], [13.982, -3.434, 18.653], [15.166, 1.022, 18.635], [12.999, -0.953, 18.7], [10.909, -2.896, 18.613], [8.787, -4.874, 18.537], [9.941, -0.454, 18.637], [7.834, -2.425, 18.594], [5.697, -4.434, 18.579], [4.713, -1.935, 18.636], [14.554, -1.206, 20.834], [12.44, -3.171, 20.834], [13.589, 1.251, 20.834], [11.475, -0.714, 20.834], [9.36, -2.68, 20.834], [7.246, -4.645, 20.834], [10.326, -5.136, 20.834], [6.28, -2.188, 20.834], [16.669, 0.76, 20.834], [17.634, -1.697, 20.834], [16.094, -1.452, 23.057], [13.98, -3.417, 23.057], [15.129, 1.005, 23.057], [13.014, -0.96, 23.057], [10.9, -2.925, 23.057], [8.786, -4.891, 23.057], [9.935, -0.469, 23.057], [7.82, -2.434, 23.057], [5.706, -4.399, 23.057], [4.741, -1.943, 23.057]]}, "run_times": ["search of a film's placings with PET-MAD (94 atoms): 70 s on 16 vCPUs (AMD EPYC).", "r²SCAN+rVV10 relaxation of a slab, 5 runs (40 to 94 atoms): 80 to 290 s each on 16 vCPUs (AMD EPYC, Intel Xeon)."]}